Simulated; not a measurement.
{"formula": "V2WBr12", "space_group": "C2/m", "property": "band gap and magnetic moments under pressure", "method": {"name": "r²SCAN+U+rVV10 (U = 1 eV on V and 3 eV on W), from cells of slightly less and more volume with the shape and atoms relaxed, at 0 K", "program": "dft", "known_error": "In our tests of r²SCAN on nine mostly stiff crystals without moments, the gap's dE/d ln V was on average 1.0 eV from the measured one and its dE/dP 7 meV per GPa, though a soft crystal's error per GPa can be many times that, and those tests say nothing of a magnet's slopes."}, "notes": ["Its molecules, chains or layers are only weakly bound to one another, so the modulus, and any slope per GPa, is rough.", "The slopes leave out spin–orbit coupling, which can change them.", "The remaining notes are on the crystal's structure and ground state.", "In our tests on five chlorides and bromides, the gap in r²SCAN with a U was up to 1.5 eV too narrow.", "r²SCAN+U+rVV10 can choose the wrong magnetic order, or give one to a crystal that really has none.", "With a U, an order of the d orbitals can distort a crystal far more than it really does."], "caution": "The crystal's structure or ground state is in some doubt; see the notes after the results.", "structure": {"cell": {"a": 6.467, "b": 11.039, "c": 11.973, "beta": 90.52}, "sites": [["V", "4g", 0, 0.3295, 0], ["W", "2c", 0, 0, 0.5], ["Br", "4i", 0.3099, 0, 0.3822], ["Br", "4i", 0.354, 0, 0.878], ["Br", "8j", 0.1567, 0.1575, 0.6188], ["Br", "8j", 0.1736, 0.1774, 0.1225]], "relaxed_in": "r²SCAN+U+rVV10 (U = 1 eV on V and 3 eV on W)", "starting_structure": "a calculated one, made by putting other elements into a structure from the Materials Project or the Crystallography Open Database and relaxing it with the learned potential PET-OMat"}, "values": {"gap_slope_with_pressure_meV_per_GPa": -76.1, "gap_slope_with_log_volume_eV": 1.28, "least_direct_gap_slope_with_log_volume_eV": 1.38, "log_moment_slope_with_log_volume": 0.05, "hydrostatic_bulk_modulus_GPa": 16.8}, "ground_state": {"method": "r²SCAN+U+rVV10", "program": "dft", "energy_above_hull_meV_per_atom": 1, "band_gap_eV": 0.91, "band_gap_with_spin_orbit_eV": 0.84, "magnetic_order": "ferromagnetic", "kind_of_order_is_decided_in_this_method": false}, "notes_on_the_results": {"notes": ["With 2% less and more volume (steps of 0.02 in ln V), and the shape and atoms relaxed, in the same magnetic order, the pressure changes by +0.36 and −0.31 GPa, which is a bulk modulus of 16.8 GPa. Each 1% of volume changes a by 0.27%, b by 0.26% and c by 0.47%, and the angles too.", "The r²SCAN+U+rVV10 gap changes by −27 meV when squeezed and by +25 meV when stretched, so dE/d ln V is 1.28 eV and dE/dP is −76.1 meV per GPa.", "The least direct gap changes by −29 meV when squeezed and by +26 meV when stretched, so its dE/d ln V is 1.38 eV and its dE/dP is −82.0 meV per GPa.", "The integral of the spin density's size, which is 0.32 μB per atom, changes by −0.08% when squeezed and by +0.10% when stretched, so d ln m/d ln V is 0.05. The net moment doesn't change.", "The remaining notes are on the crystal's structure and ground state.", "The crystal's relaxation began in space group P-31m with 15 atoms in the primitive cell, and didn't keep that symmetry.", "The magnetic order is undecided, since the lowest states are too close to rank with confidence.", "The gap depends on the order: in r²SCAN+U+rVV10 and on the same k-points, another state, with opposed spins and no net moment, has a gap that is 0.23 eV wider."]}, "run_times": {"this_property": ["r²SCAN+U+rVV10 relaxation in a fixed cell, 7 runs (15 atoms, 108 k-points, spin-polarised): from 32 s (1 step) to 2.4 min (5 steps) on 16 vCPUs (Intel Xeon), summing to 9.1 min.", "r²SCAN+U+rVV10 single point with band energies, 3 runs (15 atoms, 108 k-points, bands at 36 k-points, spin-polarised): 22 to 29 s each on 16 vCPUs (Intel Xeon), summing to 76 s.", "Together these used 2.8 vCPU-hours."]}}